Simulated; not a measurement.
{"formula": "Sc2Mg3Ag2Au", "space_group": "P-4m2", "property": "relaxed structure and formation energy", "method": {"name": "r²SCAN", "program": "dft", "known_error": "On alloys and other crystals with few anions or none in our tests, it missed measured formation enthalpies by 0.05 eV per atom and volumes by 1.5% on average. Its competing phases and elements may have used any of our builds. Put on one zero, their energies agreed within 0.13 meV per atom in nine of ten, but about one magnetic run in fifty ended in another state."}, "notes": ["A learned potential took the relaxation's first steps, and DFT finished it. No distortion of lower symmetry was looked for, except any that an order of spins or orbitals brings, so the crystal may be unstable against one.", "The values with spin–orbit coupling rest on a further run, with no atom moved. All the others leave it out.", "The hull is built from a list of measured and predicted phases of these elements, in the same method. Most of those were relaxed by a learned potential and then loosely by DFT, which in a few left the potential's cell as it was.", "In our tests the cohesive energies of 22 transition metals missed by 0.4 eV per atom on average, and a compound carries its elements' errors in proportion.", "The states at the Fermi level are averaged over about 0.1 eV.", "A label such as Mg1 counts that element's sites, in the structure's order.", "The formation energy is relative to hcp Sc (ferromagnetic in r²SCAN, unlike the real metal; the moments lower that metal by about 40 meV per Sc atom), hcp Mg, fcc Ag and fcc Au.", "Our list of phases has no other structure of this formula, so none was compared."], "values": {"formation_energy_eV_per_atom": -0.344, "energy_above_hull_meV_per_atom": 42, "cohesive_energy_eV_per_atom": 3.14, "band_gap_eV": 0.0, "states_at_fermi_level_per_eV_per_atom": 0.52, "unenhanced_sommerfeld_coefficient_mJ_per_K2_per_mol_of_atoms": 1.23, "density_g_per_cm3": 6.16, "volume_Å3_per_atom": 19.38, "magnetic_order": "none", "formation_energy_with_spin_orbit_eV_per_atom": -0.353, "band_gap_with_spin_orbit_eV": 0.0, "states_at_fermi_level_with_spin_orbit_per_eV_per_atom": 0.52, "dimensions_of_bonding": 3, "is_polar": false, "nearest_neighbours_Å": {"Sc–Ag": 2.86, "Sc–Au": 2.86, "Mg–Ag": 2.91, "Mg–Mg": 2.96}, "neighbours": {"Sc": "4 Ag (2 at 2.86 and 2 at 3.01 Å), 2 Au at 2.86 Å and 7 Mg (2 at 3.01, 1 at 3.25 and 4 at 3.37 Å)", "Mg1": "4 Mg at 2.96 Å, 4 Sc at 3.01 Å and 6 Ag (4 at 3.37 and 2 at 3.42 Å)", "Mg2": "4 Ag (2 at 2.91 and 2 at 2.96 Å), 2 Au at 2.91 Å, 2 Mg at 2.96 Å and 5 Sc (1 at 3.25 and 4 at 3.37 Å)", "Ag1": "8 Mg (4 at 2.96 and 4 at 3.37 Å), 4 Sc at 3.01 Å and 2 Au at 3.42 Å", "Ag2": "4 Sc at 2.86 Å, 6 Mg (4 at 2.91 and 2 at 3.42 Å) and 4 Au at 3.37 Å", "Au": "4 Sc at 2.86 Å, 4 Mg at 2.91 Å and 6 Ag (4 at 3.37 and 2 at 3.42 Å)"}, "lowest_mixture_of_other_formulas": [{"formula": "ScMgAg2", "space_group": "Fm-3m", "share_of_atoms": 0.408, "formation_energy_eV_per_atom": -0.263, "structure_is_from": "the Materials Project"}, {"formula": "ScMgAu", "space_group": "Pnma", "share_of_atoms": 0.306, "formation_energy_eV_per_atom": -0.667, "structure_is_from": "OQMD"}, {"formula": "Mg26Ag7", "space_group": "Fm-3", "share_of_atoms": 0.217, "formation_energy_eV_per_atom": -0.117, "structure_is_from": "the Materials Project"}, {"formula": "Sc2Au", "space_group": "Pnma", "share_of_atoms": 0.069, "formation_energy_eV_per_atom": -0.715, "structure_is_from": "the Materials Project"}], "energy_above_that_mixture_meV_per_atom": 42}, "structure": {"cell": {"a": 4.759, "c": 6.845}, "sites": [["Sc", "2g", 0, 0.5, 0.2691], ["Mg", "1a", 0, 0, 0], ["Mg", "2g", 0, 0.5, 0.7434], ["Ag", "1b", 0.5, 0.5, 0], ["Ag", "1d", 0, 0, 0.5], ["Au", "1c", 0.5, 0.5, 0.5]], "relaxed_in": "r²SCAN", "before_relaxation": {"source": "a calculated one from the Open Quantum Materials Database", "space_group": "P-4m2", "cell": {"a": 4.775, "c": 6.869}, "sites": [["Sc", "2g", 0, 0.5, 0.267], ["Mg", "1a", 0, 0, 0], ["Mg", "2g", 0, 0.5, 0.7424], ["Ag", "1b", 0.5, 0.5, 0], ["Ag", "1d", 0, 0, 0.5], ["Au", "1c", 0.5, 0.5, 0.5]]}}, "notes_on_the_results": {"notes": ["No lower state came from starting with parallel or opposed spins."]}, "run_times": {"relaxation_and_ground_state": ["The learned potential PET-MAD, first guess at the structure, which DFT may not use (8 atoms): 19 s on 4 vCPUs (AMD EPYC).", "r²SCAN single point, 10 runs: from 9 s (8 atoms, 256 k-points, light settings) to 39 s (16 atoms, 128 k-points, spin-polarised, light settings) on 4 vCPUs (AMD EPYC), summing to 3.1 min.", "r²SCAN single point, 2 runs (16 atoms, spin-polarised, light settings): 18 s (128 k-points) and 26 s (108 k-points) on 16 vCPUs (AMD EPYC).", "r²SCAN relaxation (8 atoms, 256 k-points, 5 steps): 26 s on 4 vCPUs (AMD EPYC).", "r²SCAN single point with band energies (8 atoms, 256 k-points, bands at 157 k-points): 19 s on 4 vCPUs (AMD EPYC).", "r²SCAN single point with density of states (8 atoms, 108 k-points, 864-point k-mesh for the density of states): 12 s on 4 vCPUs (AMD EPYC).", "r²SCAN+SOC single point with density of states (8 atoms, 108 k-points, 864-point k-mesh for the density of states): 20 s on 16 vCPUs (AMD EPYC).", "Together these used 35 vCPU-minutes."]}}